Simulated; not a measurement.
{"material": "amorphous Hf₅₀W₂₇Ba₂₃ oxide", "nominal_atomic_percent": {"Ba": 7.57, "Hf": 16.45, "O": 67.11, "W": 8.88}, "how_its_cells_were_made": "The learned potential PET-MAD-S 1.6 cooled 6 melts of about 101 atoms (starting temperature 4400 to 4500 K) at 98 to 99 K/ps, with its pressure corrected to DFT's, to 45% of their starting temperature, and then to 300 K in a few ps. VASP, in r²SCAN+rVV10 without spin, then relaxed each glass's atoms and volume at 0 K. Springs kept the hot anions from pairing. So fast a quench leaves more disorder than a real glass has, and the composition may really crystallise or unmix.", "cells": 6, "density": {"method": "The volume that VASP's r²SCAN+rVV10 gave after the learned potential's quench.", "known_error": "It was 4% from the measured density (root mean square) in 45 oxide glasses and dense films.", "g_per_cm3": 7.37}, "thermal_conductivity": {"method": "Calculated by the harmonic theory of Allen and Feldman, in r²SCAN+rVV10 without spin, by our plane-wave PAW DFT code. That relaxed each cell's atoms again at its volume, to 0.003 eV/Å, and found its force constants by perturbation theory, at 500 eV and Γ. They were interpolated to 4×4×4 wavevectors, with the long-ranged forces of the Born charges. A mode's diffusivity sums its couplings to the others by the heat flux, and we gave that sum's delta function a Gaussian's standard deviation of 0.96 to 1.1 meV, which is four spacings of the lower half of the modes. The modes have Bose–Einstein statistics, and the structure is frozen at every temperature. Anharmonicity, the long free paths of sound waves, any electrons' heat and a film's interfaces are left out.", "known_error": "It usually reads low, and it failed its check on films. For about 55 bulk oxide glasses at room temperature, it gave a median 0.8 of the measured value, and 0.65 to 1.1 for eight in ten. About a quarter of those were measured as diffusivities, which we multiplied by our own heat capacities. For 19 oxide and nitride films the median was 0.8 too, but that range was 0.5 to 1.6, and it predicted the changes between one laboratory's films no better than assuming none. In–Zn and In–Ga–Zn oxides read 0.45 to 0.75, and no oxide of Hf or Zr could be checked. Other temperatures are nearly unchecked, and the cold values can be much lower still, as Si₃N₄'s was at 100 K.", "numerical_tests": "In tests on three to fourteen oxide cells each, other k-points, a higher cutoff or HSE06 moved the value at 300 K by under 2%. Twice the atoms moved Al₂O₃'s by 2%, and SiO₂'s by −1 ± 8%. VASP's force constants, with our own sum, agreed within 3% in two cells.", "cautions": ["Some of these results are doubtful; see the notes after them."], "at_300_k_w_per_m_k": 0.514, "its_standard_error_over_the_cells": 0.02, "by_cell_at_300_k_w_per_m_k": {"1": 0.584, "2": 0.482, "3": 0.537, "4": 0.504, "5": 0.492, "6": 0.489}, "thermal_diffusivity_at_300_k_mm2_per_s": 0.246, "by_temperature_w_per_m_k": {"100 K": 0.3, "150 K": 0.38, "200 K": 0.439, "250 K": 0.483, "300 K": 0.514, "400 K": 0.556, "500 K": 0.58, "600 K": 0.594}, "notes_on_the_results": {"cautions": ["In cells 1 and 5, some interpolated modes away from Γ are imaginary, and are left out."]}}, "minimum_thermal_conductivity": {"method": "Cahill and Pohl's formula, for comparison, with the speeds of sound from Voigt's averages of VASP's r²SCAN+rVV10 elastic constants. For those a learned potential proposed how the ions follow a strain.", "known_error": "For about 75 oxides and nitrides, the value at 300 K was a median 1.0 times the measured one, and 0.7 to 1.6 for eight in ten. Such cells' Young's moduli average about a fifth under the measured ones, so the speeds are probably a tenth low.", "longitudinal_and_transverse_speeds_km_per_s": [3.53, 1.81], "at_300_k_w_per_m_k": 0.62, "at_high_temperature_w_per_m_k": 0.65}, "thermodynamics": {"method": "Our harmonic sums over the same r²SCAN+rVV10 modes of our DFT code, at constant volume.", "known_error": "They weren't checked against measurements. They leave out anharmonicity, expansion, the glass transition and the configurational entropy.", "heat_capacity_j_per_g_k": {"100 K": 0.138, "150 K": 0.191, "200 K": 0.231, "250 K": 0.261, "300 K": 0.284, "400 K": 0.314, "500 K": 0.332, "600 K": 0.343}, "vibrational_entropy_at_300_k_j_per_k_and_mole_of_atoms": 23.1, "zero_point_energy_mev_per_atom": 66.2}, "vibrations": {"method": "Our sums over the same harmonic r²SCAN+rVV10 modes and Allen–Feldman diffusivities of our DFT code, with the cells pooled. A participation ratio is 1 where all atoms share a mode's energy equally.", "known_error": "They weren't checked against measurements. In four cells of various glasses, VASP's wavenumbers agreed within about 5 cm⁻¹ (root mean square). So small a cell describes the lowest band poorly, and overstates a localised mode's participation ratio.", "columns": ["per cent of the modes", "their mean diffusivity in mm²/s", "per cent of the conductivity at 300 K", "their mean participation ratio at Γ", "per cent of the infrared intensity at Γ, by the Born charges of every cell"], "by_wavenumber_per_cm": {"0 to 100": [15.9, 0.397, 33.5, 0.23, 1.4], "100 to 200": [19.9, 0.242, 24.8, 0.31, 4.8], "200 to 300": [13.3, 0.183, 11.5, 0.3, 10.0], "300 to 400": [13.4, 0.188, 10.7, 0.27, 18.0], "400 to 500": [10.8, 0.202, 8.1, 0.22, 18.3], "500 to 600": [7.9, 0.187, 4.6, 0.15, 13.6], "600 to 700": [6.0, 0.224, 3.4, 0.16, 12.2], "700 to 800": [4.7, 0.209, 2.0, 0.15, 9.4], "800 to 900": [4.6, 0.165, 1.2, 0.1, 9.4], "900 to 1000": [3.3, 0.047, 0.2, 0.05, 3.0], "1000 to 1100": [0.1, 0.001, 0.0, 0.03, 0.0]}}, "dielectric_response": {"method": "Perturbation theory in r²SCAN+rVV10 by our DFT code, on a shifted 2×2×2 mesh, with the ions' part from the harmonic modes at Γ. One soft mode can dominate that part in a cell, so these are medians over every cell.", "known_error": "These weren't themselves checked against measurements. In 356 oxide cells both constants were a median 2% above those of a method in VASP, whose static constant erred by about 25% against measured oxides. That one was 1.6 to 1.8 times too high for five of nine films with much La or Zr, and only 0.4 to 0.6 of the four highest measured constants, those of Nb₂O₅, SrTa₂O₆, LaLuO₃ and a bismuth borate.", "electronic_dielectric_constant": 3.72, "static_dielectric_constant": 15.4, "mean_born_charges_e": {"Ba": 2.91, "Hf": 4.77, "O": -2.15, "W": 4.94}}, "run_times": ["r²SCAN+rVV10 relaxation, perturbation theory with a field and Allen–Feldman sums in our DFT code, 6 runs (98 to 103 atoms): 860 to 1,018 s each on 16 vCPUs (AMD EPYC)."]}